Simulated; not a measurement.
{"formula": "SrCa2GeN", "space_group": "P4/mmm", "property": "orbital make-up of the electronic states", "method": {"name": "r²SCAN, with Löwdin's projections of the states", "program": "our DFT code", "known_error": "In our tests on 61 crystals, our DFT code and VASP agreed within 0.05 eV on a centre and 1 point on a share nine times in ten, but another choice of orbitals often changes a share by 10 to 60% of itself, and typically moves a centre by 0.1 eV, or by 0.3 for an early metal's d and 0.7 for a metal's p."}, "notes": ["Our DFT code projects the states on free atoms' orbitals, made orthogonal by Löwdin's method, and our own script averages over energy, so counts and shares are approximate.", "A shell's centre is the mean energy of the middle 80% of its filled states, over all its element's atoms, and its marks are the means around their 10% and 90% points. Its count includes its share of the bonds, so a formally empty shell has one too.", "What a shell has below the lowest energy that is counted, as in the 2s bands of N, O and F, is left out, so its count can be short.", "Energies are from the Fermi level, and states are counted down to −12 eV, or −17 for Ge 4s. A shell may have gaps between its marks, so its centre is a mean and needn't be a level. Weight in a distant band can pull a mark far out, and the centre too.", "Densities of states are of both spins, and are converged to about 5%, except beside narrow peaks and in dips. Those at the Fermi level are averaged over about 0.1 eV, so beside a steep edge they take in its tail.", "The rest of the states lies in shells that aren't named, such as most elements' outer s, or in no orbital, as between the atoms. Most metals' empty p shells aren't projected on, so their neighbours' counts and shares take in part of that weight.", "The empty d shells of Sr and Ca are projected on for the shares, and not for the counts.", "The d shells of Sr and Ca are wide enough to take in part of the neighbours' states, so their weight at the Fermi level can be too high."], "caution": "The crystal's structure or ground state is in some doubt; see the notes after the results.", "values": {"filled_shells": {"Ge 4s": {"electrons_per_atom": 1.8, "centre_eV": -7.13, "lower_mark_eV": -7.4, "upper_mark_eV": -6.6}, "Ge 4p": {"electrons_per_atom": 4.0, "centre_eV": -0.71, "lower_mark_eV": -1.9, "upper_mark_eV": -0.2}, "N 2p": {"electrons_per_atom": 4.9, "centre_eV": -1.22, "lower_mark_eV": -2.1, "upper_mark_eV": -0.5}}, "states_at_the_fermi_level_per_eV_per_atom": 0.59, "mean_states_per_eV_per_atom_in_ranges_from_the_fermi_level": {"−1.5 to 0 eV": 1.0, "−0.3 to 0 eV": 0.79, "0 to 0.3 eV": 0.45, "0 to 1.5 eV": 0.13}, "shares_at_the_fermi_level_percent": {"Ge 4p": 54, "Sr 4d": 17, "Ca 3d": 15, "N 2p": 10, "the rest": 3}, "states_at_the_fermi_level_per_eV_per_atom_of_its_element": {"Sr 4d": 0.49, "Ca 3d": 0.23, "Ge 4s": 0.008, "Ge 4p": 1.61, "N 2p": 0.31}}, "structure": {"cell": {"a": 4.799, "c": 5.174}, "sites": [["Sr", "1a", 0, 0, 0], ["Ca", "2e", 0, 0.5, 0.5], ["Ge", "1c", 0.5, 0.5, 0], ["N", "1b", 0, 0, 0.5]], "relaxed_in": "r²SCAN", "starting_structure": "a calculated one from the Alexandria database"}, "ground_state": {"method": "r²SCAN", "program": "our DFT code", "energy_above_hull_meV_per_atom": 56, "magnetic_order": "antiferromagnetic", "kind_of_order_is_decided_in_this_method": false}, "notes_on_the_results": {"notes": ["Within 1.5 eV of the Fermi level the density of states, per eV and atom and averaged over about 0.1 eV, is highest (2.22) at −0.70 eV. It stays above half of that from −0.88 to −0.48 eV. Unaveraged, it is under 0.002, as in a gap or a very light band, from about +1.08 to +1.33 eV.", "The remaining notes are on the crystal's structure and ground state.", "The magnetic order is undecided, since the lowest states are too close to rank with confidence. DFT often gives a metal weak moments that the real one lacks, so this one's may not be real."]}, "run_times": {"this_property": ["Our DFT code, r²SCAN single point with density of states, 2 runs (10 atoms, 256 k-points, 1,372-point k-mesh for the density of states, spin-polarised): 30 to 32 s each on 16 vCPUs (AMD EPYC).", "Of these, the runs added for the analysis of the shells (methods run: r²SCAN) used 8.0 vCPU-minutes.", "Of these, the runs added for the analysis of the Fermi level (methods run: r²SCAN) used 8.5 vCPU-minutes.", "A calculation may also rest on runs that weren't added for it."]}}